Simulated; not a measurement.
{"formula": "Mg3Sc2TaN6", "space_group": "C2/m", "property": "Bader charges", "method": {"name": "r²SCAN, with Bader's analysis of the density", "program": "our DFT code", "known_error": "In our tests on over 100 crystals, our DFT code's and VASP's mean charges of an element differed by 0.01 e in the median, and by about 0.3 e at most, in perchlorates, where our DFT code's match a calculation with all the electrons."}, "notes": ["A Bader charge is not an oxidation state: in a salt it's usually smaller, and in an alloy it also counts how the atoms share the space.", "Our own script averages the atoms' charges, and gives any maximum of the density on a bond between two like atoms of a non-metal or metalloid to those atoms.", "Electrons between the atoms, as in an electride, count as an atom's unless the density has a maximum there.", "The values leave out spin–orbit coupling."], "structure": {"cell": {"a": 5.437, "b": 9.413, "c": 5.374, "beta": 109.8}, "sites": [["Mg", "2a", 0, 0, 0], ["Mg", "4g", 0, 0.3323, 0], ["Sc", "4h", 0, 0.1666, 0.5], ["Ta", "2d", 0, 0.5, 0.5], ["N", "4i", 0.2588, 0, 0.7347], ["N", "8j", 0.2395, 0.3399, 0.7385]], "relaxed_in": "r²SCAN", "starting_structure": "a calculated one from the Alexandria database"}, "values": {"mean_charges_e": {"Mg": 1.72, "Sc": 1.89, "Ta": 2.58, "N": -1.92}, "mean_basin_volumes_Å3": {"Mg": 4.8, "Sc": 8.3, "Ta": 9.7, "N": 14.8}}, "ground_state": {"method": "r²SCAN", "program": "our DFT code", "energy_above_hull_meV_per_atom": 76, "magnetic_order": "none"}, "notes_on_the_results": {"notes": ["The remaining notes are on the crystal's structure and ground state.", "The ground state's Fermi level lies about 0.5 eV below a gap of about 1.7 eV, with 1 hole between them for every 12 atoms."]}, "run_times": {"this_property": ["Our DFT code, r²SCAN single point with Bader charges (12 atoms, 9×9×9 k-mesh): 11 s on 16 vCPUs (AMD EPYC)."]}}